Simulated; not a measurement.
{"guest": "P", "face": "Cu(111)", "about": "P on the face and between the atoms under it. That bears on whether it gathers at the face of a growing film of Cu, or is buried in it.", "coverage": "1 P atom in the cell, or 2.0 on each nm²", "method": "Plane-wave PAW DFT in VASP 6.6.1, with its usual datasets at 450 eV. rev-vdW-DF2 made the structures, from the proposals of the learned potential PET-MAD. RPBE, BEEF-vdW and r²SCAN+rVV10 are single points on those, with all lengths scaled to each one's own lattice. The face is an ideal one, in a small cell with no other defect, and energies are electronic unless they say otherwise. The slab is Cu54, 10.4 Å thick with its lowest 18 atoms held, in a cell of 0.51 nm² by 23.9 Å. Its k-mesh is 3×3 for structures and 7×7 for energies, which are extrapolated from a Gaussian smearing of 0.2 eV, and have a dipole correction. The slab's runs have no spin, and each state was tested for a magnet from one start in rev-vdW-DF2. Against rev-vdW-DF2's, lengths are +2.0% in RPBE, +1.6% in BEEF-vdW, -1.0% in r²SCAN+rVV10. A depth is measured from the surface that a ball of radius 4 Å traces as it rolls over the film's nuclei. An atom is on the face where that is negative, shallow down to 2.15 Å, and deep from there to 4.3 Å.", "search": "PET-MAD relaxed 43 starts of the atom, on the face and under it, and found 3 minima that leave the other atoms on their sites. DFT relaxed the lowest few of each zone, and also started in up to three shallow holes where PET-MAD has no minimum. A zone's state is the lowest that ended there. Any structure in which whole planes of the film had slid was set aside, even if lower, since these values are for the unfaulted film.", "known_errors": ["Our check against measurements, mostly quoted ones, had only lone atoms in pure metals, with no halogen and only two on a lattice site. It added the interstitials' zero-point energies. For the deepest H's energy against the enthalpy of solution in the bulk, in 14 cases (H), rev-vdW-DF2 was off by a mean 0.11 eV (24% of their mean size), and by 21% in the changes between them, which met our mark. The first figure is 42% in RPBE, 52% in BEEF-vdW and 23% in r²SCAN+rVV10. For the face's state against the deepest, beside the enthalpy of segregation, in 15 cases (C, S, Si and H), rev-vdW-DF2 was off by a mean 0.29 eV (23% of their mean size), and by 56% in the changes between them, which missed our mark. The first figure is 25% in RPBE, 25% in BEEF-vdW and 30% in r²SCAN+rVV10. Those on a lattice site were off by 0.70 eV (50%) and 0.75 eV (79%), against measurements that we had marked beforehand as weak.", "In random samples, the differences between a case's states and tops moved by a mean 0.01 eV (1% of their mean size) and at most 0.10 eV, in 174 cases, with two more k-points each way in rev-vdW-DF2. Lone atoms' formation energies then moved by a mean 0.01 eV (1% of their mean size) and at most 0.14 eV, in 171 cases. The Bader charges' grid wasn't tested.", "Our DFT code, a second code with its own datasets, differed on the energies between states and tops by a mean 0.02 eV (1% of their mean size) and at most 0.14 eV, in 122 cases, and in r²SCAN+rVV10 by a mean 0.02 eV (1% of their mean size) and at most 0.15 eV, in 122 cases. It didn't repeat the formation energies.", "On lattice sites, a larger slab moved those differences in rev-vdW-DF2 by a mean 0.11 eV (13% of their mean size) and at most 0.53 eV, in 18 cases, and the formation energies by a mean 0.09 eV (5% of their mean size) and at most 0.59 eV, in 20 cases.", "Between the atoms, a larger slab moved those differences in rev-vdW-DF2 by a mean 0.08 eV (4% of their mean size) and at most 0.37 eV, in 9 cases, and the formation energies by a mean 0.05 eV (4% of their mean size) and at most 0.20 eV, in 9 cases.", "With three times the starts, on the same potential, 1 of 119 states and 1 of 15 tops were new or over 0.05 eV lower."], "states": {"on the face": {"formation_energy_eV": {"from": "PH3 less 3/2 H2, in the gas", "rev-vdW-DF2": -0.41, "RPBE": 0.0, "BEEF-vdW": -0.19, "r²SCAN+rVV10": -0.44, "range": "0.44 eV, 169% of their mean size", "signs": "too near zero to tell"}, "in_rev-vdW-DF2": {"depth_Å": -1.91, "height_over_the_clean_face's_outermost_atoms_Å": 1.64, "nearest_neighbours_Å": {"Cu": [2.23, 2.23, 2.23]}, "bader_charge_e": -0.2, "largest_move_of_a_film_atom_Å": 0.09, "strain_energy_of_the_film_without_its_guests_on_the_structures_mesh_eV": 0.07, "wavenumbers_cm-1": "173 175 320", "it_and_its_neighbours_Å": "P 0.00 0.00 1.64; Cu -1.33 0.77 0.03; Cu 0.00 -1.54 0.04; Cu 1.34 0.77 0.04"}}, "shallow": "No minimum was found that leaves the other atoms on their sites. DFT's starts there ended 4 with one of the film's atoms moved by over 1.5 Å. The lowest structure at that depth, with one of the film's atoms moved by over 1.5 Å, lies +0.72 eV from the state on the face, in rev-vdW-DF2 on the structures' mesh.", "deep": "No minimum was found that leaves the other atoms on their sites. It had no start that DFT relaxed."}, "run_times": ["rev-vdW-DF2 single points on a crystal at several volumes in VASP (1 atoms): 406 s on 16 vCPUs (AMD EPYC).", "RPBE single points on a crystal at several volumes in VASP (1 atoms): 24 s on 16 vCPUs (AMD EPYC).", "BEEF-vdW single points on a crystal at several volumes in VASP (1 atoms): 333 s on 16 vCPUs (AMD EPYC).", "r²SCAN+rVV10 single points on a crystal at several volumes in VASP (1 atoms): 81 s on 16 vCPUs (AMD EPYC).", "a search with the learned potential PET-MAD, 3 runs (54 to 55 atoms): 42 to 237 s each on 16 vCPUs (AMD EPYC, Intel Xeon).", "rev-vdW-DF2 relaxation of a slab in VASP, with the learned potential PET-MAD choosing the steps, 8 runs (54 to 55 atoms): 492 to 2,443 s each on 16 vCPUs (AMD EPYC).", "rev-vdW-DF2 single point on a slab in VASP, with Bader's charges by critic2, 3 runs (54 to 55 atoms): 702 to 2,432 s each on 16 vCPUs (AMD EPYC).", "RPBE, BEEF-vdW and r²SCAN+rVV10 single points on a slab in VASP, 2 runs (54 to 55 atoms): 4,683 to 6,125 s each on 16 vCPUs (AMD EPYC).", "rev-vdW-DF2 test for spin in VASP (54 atoms): 940 s on 16 vCPUs (AMD EPYC).", "rev-vdW-DF2 test for spin, force constants of a guest, and single point without it in VASP (55 atoms): 2,417 s on 16 vCPUs (AMD EPYC).", "rev-vdW-DF2 relaxation of a molecule, and its single points in four functionals, in VASP, 2 runs (2 to 4 atoms): 132 to 197 s each on 16 vCPUs (AMD EPYC)."]}